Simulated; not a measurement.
{"what": "The passage of one Hf atom through monolayer 1H-MoTe₂ with no defect.", "series": ["Metals through monolayer 1H-MoTe₂ with no defect (the metal changes)", "Hf through openings in monolayer 1H-MoTe₂ (the opening changes)", "Hf through sheets with no defect (the sheet changes)"], "method": "Plane-wave PAW DFT in our DFT code, with a smooth cutoff about 450 eV, Gaussian smearing of 0.01 eV, a dipole correction and a search for lower electronic states at each minimum and top. Structures, and every value that names no other method, are from r²SCAN+rVV10 on Γ alone, at its own lattice constant. The values of HSE06+rVV10, rev-vdW-DF2, RPBE are single points at those structures, and not their own minima or saddles. HSE06's rVV10 has our DFT code's own fitted damping. RPBE has no dispersion. Each value under energies includes the change that r²SCAN+rVV10 gave on a Γ-centred 3×3 k-mesh. The periodic cell is neutral, with one guest, and the sheet free-standing, with no substrate, metal film or field. Energies are static, with no zero-point or thermal terms, and with collinear spin and no spin–orbit coupling.", "search": "The learned potential PET-MAD-S 1.6 proposed the structures: it dropped the atom on up to ten spots of each face (or of one, where they're alike) and put it at 16 random places in the sheet, all within 2.6 Å of the cell's middle, and relaxed 13 ways through, of which 1 had its minima relaxed in DFT. The minima and tops given here were then relaxed in r²SCAN+rVV10, with every atom free and the cell fixed, the tops by a climbing elastic band. The atom was also dropped on any of the usual sites that those lacked in r²SCAN+rVV10 itself. The path is the lowest over all those hops, which may be joined through copies by symmetry. Hops that looked far lower than the highest weren't climbed. No search was made for a path on which one of the sheet's atoms goes on in the guest's place, so a lower route may exist.", "lab_check": "The barriers are unchecked, as we found no measured one for a metal's passage through a known opening. Against related measurements, mostly on supported sheets or bulk crystals, r²SCAN+rVV10 missed two of our marks. Taking a top under the free atom's energy plus 0.3 eV as passable, it gave 4 of 5 reported outcomes (3 of them inferred with DFT's help), but not the only one that was blocked, Au at bilayer silica. For K on graphene it gave a binding 46% (0.46 eV) stronger, and a height just over 7% lower, than those on graphite, against marks of 25% and 7%. It met our marks on 6 bond lengths in graphene's holes (1.2% off on average; 4 are EXAFS fits of N-doped carbon powders) and on adatoms' sites and magnetism (5 of 6 right, but not Co's site).", "known_errors": "The search can miss a lower path or minimum. A second one, with other random starts and twice the effort, moved 5 of 58 random cases' barriers by over 0.1 eV: one down by 0.4 eV (53%), and four up by 8 to 14%. Another learned potential led DFT to a barrier over 0.1 eV lower in 2 of 27 (by 4 to 5%), and to such a deeper minimum in 1 of 28 (by 7% of its binding). Cells about twice as large moved 10 barriers by 0.05 eV on average (1.5% of their mean, but 45% of the smallest), and their binding energies by up to 7%, though the cases that depend most on the k-mesh weren't among them. In 4 cases VASP, on the same structures, differed by up to 0.02 eV in the barrier (at most 8%) and up to 0.13 eV in the binding energy (29% of that one).", "definitions": "A minimum counts if the guest has pulled none of the sheet's atoms from its place, or else only where no other was found. A landing is the lowest such one that an atom dropped from that side relaxed into, which can lie within the sheet, or at which the proposed paths stopped at over 2.3 Å from the middle on that side, if the way from there has the same top. A barrier is the path's top over that landing, so it leaves out the energy to get away again afterwards. The binding energy is the free atom's and the empty sheet's, less that of the deepest minimum that counts, which needn't lie on the path. A height is over the sheet's middle plane, as that lies about the atom. The solid metal is hcp Hf.", "doubts": ["Some of these results are doubtful; see the notes after them."], "empty_sheet": {"cell": "Mo21Te42", "unstrained_lattice_constant_A": 3.54, "faces_are_alike": true, "widest_straight_channel_radius_to_the_nuclei_A": 2.04, "cell_moment_muB": {"r²SCAN+rVV10": 0.0, "HSE06+rVV10": 0.0, "rev-vdW-DF2": 0.0, "RPBE": 0.0}, "highest_filled_and_lowest_empty_level_from_the_upper_vacuum_eV": {"r²SCAN+rVV10": [-5.07, -3.9], "HSE06+rVV10": [-5.31, -3.77]}}, "free_atom_moment_muB": {"r²SCAN+rVV10": 2.0, "HSE06+rVV10": 2.0, "rev-vdW-DF2": 2.0, "RPBE": 2.0}, "outcome": "A trap lies on the path, out of which the atom has to climb about 4.3 eV in r²SCAN+rVV10, more than the barrier from above. In r²SCAN+rVV10 the cell's moment is 4 μB at the upper landing and 2 at the top, so the barrier assumes that the spin changes freely on the way. In its deepest minimum the guest has taken the site of one Mo, which it has pushed 2.0 Å away. That minimum still counts, as that atom keeps at least half of its bonds.", "energies": {"barrier_from_above_eV": {"r²SCAN+rVV10": 0.39, "HSE06+rVV10": 0.37, "rev-vdW-DF2": 0.24, "RPBE": 0.32}, "binding_energy_eV": {"r²SCAN+rVV10": 5.88, "HSE06+rVV10": 6.53, "rev-vdW-DF2": 5.53, "RPBE": 4.67}, "top_over_the_free_atom_eV": {"r²SCAN+rVV10": -1.75, "HSE06+rVV10": -1.84, "rev-vdW-DF2": -1.61, "RPBE": -0.97}, "top_over_the_deepest_minimum_eV": {"r²SCAN+rVV10": 4.13, "HSE06+rVV10": 4.68, "rev-vdW-DF2": 3.92, "RPBE": 3.7}, "deepest_minimum_over_the_solid_metal_eV": {"r²SCAN+rVV10": 0.8}, "top_over_the_solid_metal_eV": {"r²SCAN+rVV10": 4.94}}, "agreement": {"barrier_from_above": "The 4 functionals span 0.15 eV (38% of r²SCAN+rVV10's value), and agree on the sign.", "binding_energy": "The 4 functionals span 1.86 eV (32% of r²SCAN+rVV10's value), and agree on the sign.", "top_over_the_free_atom": "The 4 functionals span 0.87 eV (50% of r²SCAN+rVV10's value), and agree on the sign."}, "landing_from_above": {"height_A": 3.56, "nearest_neighbours_A": {"Te": [2.78, 2.78, 2.81]}, "guest_hirshfeld_moment_muB": 1.96, "guest_bader_charge_e": 0.89, "largest_move_of_a_sheet_atom_A": 0.19, "cell_moment_muB": {"r²SCAN+rVV10": 4.0, "HSE06+rVV10": 4.0, "rev-vdW-DF2": 4.0, "RPBE": 4.0}, "highest_filled_and_lowest_empty_level_from_the_upper_vacuum_eV": {"r²SCAN+rVV10": [-4.06, -3.73], "HSE06+rVV10": [-4.37, -3.59]}}, "deepest_minimum": {"height_A": -0.0, "nearest_neighbours_A": {"Mo": [2.6, 3.13, 3.15], "Te": [2.71, 2.71, 3.03, 3.04, 3.04, 3.04]}, "guest_hirshfeld_moment_muB": 0.0, "guest_bader_charge_e": 1.54, "sheet_bonds_opened": ["Mo–Te from 2.72 to 4.83 Å", "Mo–Te from 2.72 to 4.83 Å"], "sheet_bonds_made": ["Mo–Mo from 3.54 to 2.50 Å", "Mo–Te from 4.46 to 2.74 Å", "Mo–Te from 4.46 to 2.74 Å", "Mo–Mo from 3.54 to 2.50 Å"], "largest_move_of_a_sheet_atom_A": 2.01, "cell_moment_muB": {"r²SCAN+rVV10": 0.0, "HSE06+rVV10": 0.0, "rev-vdW-DF2": 0.0, "RPBE": 0.0}, "highest_filled_and_lowest_empty_level_from_the_upper_vacuum_eV": {"r²SCAN+rVV10": [-4.92, -3.97], "HSE06+rVV10": [-5.17, -3.87]}}, "top_of_the_path": {"height_A": 3.06, "nearest_neighbours_A": {"Te": [2.67, 2.68, 2.68], "Mo": [2.99]}, "guest_hirshfeld_moment_muB": 0.98, "guest_bader_charge_e": 1.12, "largest_move_of_a_sheet_atom_A": 0.32, "cell_moment_muB": {"r²SCAN+rVV10": 2.0, "HSE06+rVV10": 2.0, "rev-vdW-DF2": 2.0, "RPBE": 2.0}, "about_the_moments": "On the finer k-mesh r²SCAN+rVV10 gives the cell 4.0 μB, so these moments, and the splitting of any levels, come partly from the coarser one.", "highest_filled_and_lowest_empty_level_from_the_upper_vacuum_eV": {"r²SCAN+rVV10": [-3.76, -3.51], "HSE06+rVV10": [-4.02, -3.44]}, "energy_of_bending_the_sheet_alone_eV": 0.86}, "path": {"about": "From above to below, in r²SCAN+rVV10, without the finer mesh. Energies count from the landing from above, and the images' include the smearing's entropy.", "steps": [{"minimum_eV": 0.0, "height_A": 3.56, "nearest_neighbours_A": {"Te": [2.78, 2.78, 2.81]}}, {"hop": "climbed", "top_eV": 0.41, "images_height_A": [3.56, 3.06, 2.69, 2.18, 1.36, 0.78, 0.32, -0.0], "images_eV": [0.0, 0.41, 0.18, -0.01, -1.32, -2.35, -3.4, -3.86], "images_cell_moment_muB": [4.0, 2.0, 2.0, 0.0, 0.0, 0.0, 0.0, 0.0]}, {"minimum_eV": -3.86, "height_A": -0.0, "nearest_neighbours_A": {"Mo": [2.6, 3.13, 3.15], "Te": [2.71, 2.71, 3.03, 3.04, 3.04, 3.04]}}, {"hop": "a copy of another by symmetry", "top_eV": 0.41, "images_height_A": [0.0, -0.32, -0.78, -1.36, -2.18, -2.69, -3.06, -3.56], "images_eV": [-3.86, -3.4, -2.35, -1.32, -0.01, 0.18, 0.41, 0.0], "images_cell_moment_muB": [0.0, 0.0, 0.0, 0.0, 0.0, 2.0, 2.0, 4.0]}, {"minimum_eV": 0.0, "height_A": -3.56, "nearest_neighbours_A": {"Te": [2.78, 2.78, 2.81]}}]}, "structures": {"about": "Cartesian positions in Å, from r²SCAN+rVV10, of the guest and of 24 of the sheet's atoms about its way.", "cell": [[15.928, 3.065, 0.0], [-10.619, 12.261, 0.0], [0.0, 0.0, 18.0]], "empty": ["Mo 0.00 2.04 0.00", "Te 1.77 1.02 1.80", "Te 1.77 1.02 -1.80", "Te 0.00 4.09 1.80", "Te 0.00 4.09 -1.80", "Mo 3.54 2.04 0.00", "Mo -3.54 -4.09 0.00", "Te -1.77 -5.11 1.80", "Te -1.77 -5.11 -1.80", "Mo -5.31 -1.02 0.00", "Te -3.54 -2.04 1.80", "Te -3.54 -2.04 -1.80", "Te -5.31 1.02 1.80", "Te -5.31 1.02 -1.80", "Mo 0.00 -4.09 0.00", "Mo -1.77 -1.02 0.00", "Te 0.00 -2.04 1.80", "Te 0.00 -2.04 -1.80", "Mo -3.54 2.04 0.00", "Te -1.77 1.02 1.80", "Te -1.77 1.02 -1.80", "Mo 1.77 -1.02 0.00", "Te 3.54 -2.04 1.80", "Te 3.54 -2.04 -1.80"], "landing_from_above": ["Hf -1.77 -1.05 3.60", "Mo 0.00 2.06 0.01", "Te 1.78 1.03 1.81", "Te 1.76 1.03 -1.79", "Te 0.02 4.13 1.79", "Te 0.00 4.10 -1.79", "Mo 3.53 2.05 0.00", "Mo -3.53 -4.21 0.00", "Te -1.77 -5.17 1.83", "Te -1.77 -5.14 -1.83", "Mo -5.35 -1.00 0.01", "Te -3.57 -2.10 1.75", "Te -3.50 -2.06 -1.71", "Te -5.31 1.03 1.81", "Te -5.29 1.02 -1.79", "Mo -0.01 -4.21 0.00", "Mo -1.77 -0.85 0.05", "Te 0.03 -2.10 1.75", "Te -0.04 -2.05 -1.71", "Mo -3.55 2.06 0.01", "Te -1.77 1.18 1.89", "Te -1.77 1.08 -1.81", "Mo 1.81 -1.00 0.01", "Te 3.56 -2.04 1.81", "Te 3.53 -2.03 -1.81"], "deepest_minimum": ["Hf -1.25 -1.31 0.00", "Mo 0.12 2.06 0.00", "Te 1.81 0.98 1.80", "Te 1.81 0.98 -1.80", "Te 0.03 4.11 1.78", "Te 0.03 4.11 -1.78", "Mo 3.54 2.02 0.00", "Mo -3.48 -4.20 0.00", "Te -1.69 -5.14 1.80", "Te -1.69 -5.14 -1.80", "Mo -5.67 -1.27 0.00", "Te -3.58 -2.12 1.77", "Te -3.58 -2.12 -1.77", "Te -5.31 1.02 1.77", "Te -5.31 1.02 -1.78", "Mo 0.10 -4.15 0.00", "Mo -3.51 -0.02 0.00", "Te 0.28 -2.21 2.05", "Te 0.28 -2.21 -2.05", "Mo -3.51 2.49 0.00", "Te -1.73 1.10 1.77", "Te -1.73 1.10 -1.78", "Mo 1.87 -1.07 0.00", "Te 3.62 -2.06 1.80", "Te 3.63 -2.06 -1.80"], "top_of_the_path": ["Hf -1.79 -1.04 3.28", "Mo 0.10 2.07 0.02", "Te 1.82 1.06 1.84", "Te 1.77 1.03 -1.82", "Te 0.03 4.15 1.78", "Te 0.00 4.07 -1.81", "Mo 3.54 2.04 -0.03", "Mo -3.51 -4.17 0.02", "Te -1.77 -5.16 1.84", "Te -1.77 -5.10 -1.81", "Mo -5.37 -0.96 0.02", "Te -3.79 -2.19 1.93", "Te -3.50 -2.02 -1.65", "Te -5.36 1.04 1.84", "Te -5.31 1.02 -1.81", "Mo -0.02 -4.17 0.03", "Mo -1.82 -1.03 0.28", "Te 0.24 -2.16 1.92", "Te -0.06 -2.00 -1.62", "Mo -3.62 2.05 0.03", "Te -1.75 1.28 1.94", "Te -1.76 0.95 -1.63", "Mo 1.86 -0.95 0.02", "Te 3.61 -2.04 1.78", "Te 3.53 -2.03 -1.82"]}, "notes_on_the_results": {"doubts": ["The top is a crossing of two electronic states, and not a smooth saddle. Other functionals would put that crossing elsewhere, so their single points there are probably too low."]}, "run_times": ["relaxation with r²SCAN+rVV10 in our DFT code (3 atoms): 9 s on 8 vCPUs (AMD EPYC).", "starting structures, relaxed by the learned potential PET-MAD-S 1.6 (63 atoms): 33 s on 4 vCPUs (AMD EPYC).", "r²SCAN+rVV10 relaxations in our DFT code, with searches for lower electronic states, 8 runs (63 to 64 atoms): 117 to 2,649 s each on 16 vCPUs (AMD EPYC, Intel Xeon).", "a search for resting places and paths, by the learned potential PET-MAD-S 1.6 (64 atoms): 1,335 s on 8 vCPUs (AMD EPYC).", "r²SCAN+rVV10 climbing elastic band in our DFT code, with a search for lower electronic states at its top (64 atoms): 6,678 s on 16 vCPUs (AMD EPYC).", "single points in our DFT code, with searches for lower electronic states, by r²SCAN+rVV10, rev-vdW-DF2, RPBE, 5 runs (1 to 64 atoms): 75 to 3,236 s each on 16 vCPUs (AMD EPYC, Intel Xeon).", "HSE06+rVV10 single point in our DFT code, started from r²SCAN+rVV10's, with searches for lower electronic states, 2 runs (64 atoms): 3,340 to 9,314 s each on 16 vCPUs (Intel Xeon).", "HSE06+rVV10 single point in our DFT code, started from r²SCAN+rVV10's, with searches for lower electronic states (64 atoms): 128 s on one H100.", "single points in our DFT code, with searches for lower electronic states, by r²SCAN+rVV10 (63 atoms): 1,950 s on 16 vCPUs (Intel Xeon).", "HSE06+rVV10 single point in our DFT code, started from r²SCAN+rVV10's, with searches for lower electronic states, 2 runs (1 to 63 atoms): 18 to 39 s each on one H200.", "r²SCAN+rVV10 relaxation of the solid metal in our DFT code (2 atoms): 29 s on 8 vCPUs (AMD EPYC)."]}